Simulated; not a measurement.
{"formula": "La4Ni3Ru", "space_group": "Pmm2", "property": "plasma frequency and Fermi velocity", "method": {"name": "r²SCAN", "program": "The DFT code and BoltzTraP2 26.3.1", "known_error": "In our tests on 28 metals, its plasma frequencies missed the measured ones by 13% in the median and were mostly too high, most of all in the magnets Fe and FeSn, at 1.7 and 2.6 times the measured."}, "notes": ["BoltzTraP2 interpolated the bands from 504 irreducible k-points. The sums over the Fermi surface are at 300 K, without spin–orbit coupling. The plasma frequency is Drude's, unscreened. All electrons are taken to have one mean free path λ, which isn't calculated. Correlations that make electrons heavier are left out."], "structure": {"cell": {"a": 3.909, "b": 4.164, "c": 11.219}, "sites": [["La", "1a", 0, 0, 0], ["La", "1b", 0, 0.5, 0.2655], ["La", "1c", 0.5, 0, 0.5016], ["La", "1d", 0.5, 0.5, 0.7769], ["Ni", "1a", 0, 0, 0.7016], ["Ni", "1b", 0, 0.5, 0.5685], ["Ni", "1c", 0.5, 0, 0.2165], ["Ru", "1d", 0.5, 0.5, 0.0531]], "relaxed_in": "r²SCAN", "starting_structure": "a calculated one from the Alexandria database"}, "values": {"plasma_frequency_eV": 3.45, "rms_fermi_velocity_1e5_m_per_s": 3.82, "resistivity_times_mean_free_path_1e-16_ohm_m2": 16.5, "lowest_plasma_frequency_eV": 2.28, "highest_plasma_frequency_eV": 3.95, "resistivity_times_mean_free_path_along_best_axis_1e-16_ohm_m2": 13.0, "resistivity_times_mean_free_path_along_worst_axis_1e-16_ohm_m2": 35.2}, "ground_state": {"method": "r²SCAN", "program": "dft", "energy_above_hull_meV_per_atom": 41, "magnetic_order": "none"}, "notes_on_the_results": {"notes": ["The plasma frequency is 3.95 eV along b, 3.87 along a and 2.28 along c, with a root mean square of 3.45. On their own k-mesh, these sums have 0.71 states per eV and atom at the Fermi level.", "The resistivity times λ is 13.0 × 10⁻¹⁶ Ω m² along b, 13.2 along a and 35.2 along c, with a harmonic mean of 16.5."]}, "run_times": {"this_property": ["r²SCAN single point with band energies (8 atoms, 240 k-points, bands at 82 k-points): 37 s on 4 vCPUs (AMD EPYC).", "r²SCAN single point with band energies, 4 runs (8 atoms, 240 k-points): from 21 s (bands at 198 k-points) to 38 s (bands at 504 k-points) on 16 vCPUs (AMD EPYC), summing to 2.0 min.", "BoltzTraP2, band interpolation and Boltzmann transport, 3 runs (8 atoms, 7 bands): from 3 s (82 irreducible k-points) to 4 s (504 irreducible k-points) on 4 vCPUs (AMD EPYC), summing to 10 s.", "Together these used 35 vCPU-minutes."]}}